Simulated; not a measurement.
{"fragment": "Al(C2H5)F2", "formula": "AlC2H5F2", "face": "Al₃Ti(110)", "about": "Part of a network of reactions for the thermal atomic layer deposition of Al3Ti on itself. The slab was cut from the crystal at rev-vdW-DF2's lattice (a = 3.833, c = 8.610 Å), and is 8.1 Å thick, with its lowest 57% of atoms held and Al outermost. In rev-vdW-DF2 it had the lowest surface energy of 23 endings of 9 low-index faces that aren't polar, each in its smallest cell, at chemical potentials midway between those of the film's equilibria with its two neighbouring solids. In rev-vdW-DF2's tests of this slab with Cl, CO and an adatom, a finer k-mesh than the energies' moved an energy of adsorption by up to 0.03 eV (1.9%), a wider cell (where the site was the same) by 0.007 eV (0.5%), and more held layers by 0.07 eV (4.5%), where the percentages are of those energies' mean size.", "method": "Plane-wave PAW DFT. rev-vdW-DF2 made the structures and vibrations, from starts that learned potentials proposed, and r²SCAN+rVV10, optB88-vdW and RPBE are single points on those structures. optB88-vdW is close kin to rev-vdW-DF2, so their agreement shows little, and RPBE has no dispersion, so it binds large fragments too weakly. A star marks what is adsorbed. Each fragment is alone in its cell on a clean face, where a film that grows is crowded and rough. Energies are electronic, with no zero-point energy unless they say so. The slab is Al66Ti18, with its lowest 48 atoms held, in a cell of 1.40 nm² by 25 Å, with a dipole correction. Its k-mesh is 2×2 shifted for structures and 3×3 shifted for energies, which are extrapolated from a Gaussian smearing of 0.2 eV. Each energy had a search for lower electronic states. rev-vdW-DF2's also tested for a magnet, and the other methods have spin only where it found one. Free molecules and solids were relaxed in rev-vdW-DF2 too, in cells and meshes of their own, and each method has one cutoff for them and the slab. Atoms count as bonded within 1.22 times the sum of their covalent radii plus 0.1 Å, and hollows of different stacking aren't told apart. Wavenumbers are with the slab held still, so by the reduced mass the stretch of a bond to one of its atoms is too low, by up to about half where that atom is much the lighter.", "search": "The learned potential PET-MAD relaxed 112 starts, which were made by docking it at random sites. It then tried 96 changes to the lowest. Another learned potential relaxed 144 more starts. DFT relaxed 5 of the proposed structures.", "known_errors": ["Against 9 binding energies of H, O and small molecules on Ru, Rh and Ir, derived from measurements, the mean absolute error was 0.33 eV (29% of the mean size) in rev-vdW-DF2, 0.49 (43%) in r²SCAN+rVV10, 0.33 (29%) in optB88-vdW and 0.29 (25%) in RPBE. In rev-vdW-DF2, all of them were too strong. RPBE's error is mostly that of NH₃ and two alkanes, which it binds too weakly or not at all. In rev-vdW-DF2, 7 differences between them of over 0.2 eV (0.61 on average) were 25% off, and 100% had the right sign. So rev-vdW-DF2 missed our pass mark (0.2 eV and 25%, with differences under 50% off and 85% right in sign). Trends between faces are barely tested. No measured case had a halogen, a precursor or a large ligand, or was on Mo or a compound.", "In all 26 whole reactions that were checked against tabulated enthalpies (of metal halides, carbonyls and RuO₄), all four methods put the way from the gaseous precursor to the film too far uphill, by a mean 1.6 to 1.9 eV a molecule (47% to 57% of the mean size). Their spread doesn't show this error, and how it's shared among the steps is unknown.", "A random 75 early fragments were searched again, about three times as hard and from another seed. In rev-vdW-DF2 that found a state over 0.1 eV lower (3% of a mean formation energy) in 6 of them, by at most 0.8 eV. The larger ones among them had had about 50 to 65 starts on PET-MAD, where later ones have 112."], "first_starts_that_became_something_else_on_PET-MAD": {"Al(C2H5)F* + F*": 2, "AlF2* + C2H5*": 1}, "adsorption_energy_eV": {"reaction": "Al(C2H5)F2(g) → Al(C2H5)F2*", "rev-vdW-DF2": -1.92, "r²SCAN+rVV10": -2.18, "optB88-vdW": -1.95, "RPBE": -1.14, "range": "1.04 eV, 58% of their mean size (0.26 eV without RPBE)", "signs": "agree"}, "formation_energy_eV": {"reaction": "Al(solid) + 2 CH4(g) + 2 HF(g) → Al(C2H5)F2* + 2.5 H2(g)", "rev-vdW-DF2": -3.18, "r²SCAN+rVV10": -3.3, "optB88-vdW": -3.5, "RPBE": -2.08, "range": "1.42 eV, 47% of their mean size (0.32 eV without RPBE)", "signs": "agree"}, "desorption": {"about": "Whole, by detailed balance with an ideal gas, assuming that every collision sticks with no barrier, on 15 sites a nm². It may react sooner. The adsorbate's atoms vibrate harmonically on a rigid slab, with imaginary modes and those under 50 cm⁻¹ raised to that, which understates the entropy of what is loosely bound.", "°C": [200, 300, 400], "rev-vdW-DF2_zero_point_change_on_adsorbing_eV": -0.0, "free_energy_of_adsorption_at_10_Pa_eV": {"rev-vdW-DF2": [-0.55, -0.27, 0.01], "r²SCAN+rVV10": [-0.81, -0.53, -0.25], "optB88-vdW": [-0.58, -0.3, -0.02], "RPBE": [0.23, 0.51, 0.79]}, "log10_rate_constant_per_s": {"rev-vdW-DF2": [-1.9, 1.5, 3.9], "r²SCAN+rVV10": [-4.7, -0.7, 2.0], "optB88-vdW": [-2.2, 1.2, 3.7], "RPBE": [6.4, 8.4, 9.7], "range": [11.1, 9.1, 7.7], "range_without_RPBE": [2.8, 2.2, 1.9]}}, "in_rev-vdW-DF2": {"bonded": "Al to 4 Al and 1 Ti; F to 1 Al (×2)", "bonds_to_the_slab_Å": {"Al1–Ti(s)": [2.85], "Al1–Al(s)": [2.85, 2.87, 3.05, 3.09], "F9–Al(s)": [1.89], "F10–Al(s)": [1.88]}, "own_bonds_Å": {"Al1–C2": 1.97, "C2–C5": 1.53, "Al1–F9": 1.87, "Al1–F10": 1.87}, "bader_charge_e": -1.03, "bader_charges_e": {"Al1": 1.64, "C2": -0.65, "C5": 0.03, "F9": -0.97, "F10": -0.97}, "work_function_eV": {"clean": 4.3, "with_it": 4.44}, "d_band_centre_of_the_bonded_atoms_when_clean_eV": 1.23, "largest_move_of_a_slab_atom_Å": 0.14, "wavenumbers_cm-1": "33 80 90 103 113 159 171 187 233 264 317 352 426 445 581 595 899 932 997 1173 1215 1357 1390 1434 1452 2893 2901 2929 2959 2966", "structure_Å": "Al1 0.00 0.00 1.56; C2 -1.17 0.14 3.14; H3 -1.44 1.20 3.26; H4 -0.51 -0.09 4.01; C5 -2.43 -0.73 3.20; H6 -3.13 -0.48 2.38; H7 -2.99 -0.60 4.15; H8 -2.20 -1.80 3.11; F9 1.15 -1.44 1.88; F10 1.21 1.40 1.86; Ti(s) -0.15 -0.03 -1.29; Al(s) -1.50 -2.16 -0.07; Al(s) 1.29 2.10 0.12; Al(s) 1.28 -2.14 0.13; Al(s) -1.50 2.11 -0.06"}, "run_times": ["a search for a fragment's poses with the learned potential PET-MAD (94 atoms): 561 s on 16 vCPUs (AMD EPYC).", "relaxations with a learned potential, and not DFT (94 atoms): 19 s on one shared H100.", "rev-vdW-DF2 relaxation of a slab, 6 runs (84 to 94 atoms): 22 to 321 s each on 16 vCPUs (AMD EPYC, Intel Xeon).", "rev-vdW-DF2 single point on a slab, with a search for lower electronic states, 3 runs (84 to 94 atoms): 16 to 228 s each on 16 vCPUs (AMD EPYC).", "r²SCAN+rVV10 single point on a slab, with a search for lower electronic states, 2 runs (84 to 94 atoms): 87 to 167 s each on 16 vCPUs (AMD EPYC, Intel Xeon).", "optB88-vdW single point on a slab, with a search for lower electronic states, 2 runs (84 to 94 atoms): 23 to 175 s each on 16 vCPUs (AMD EPYC, Intel Xeon).", "RPBE single point on a slab, with a search for lower electronic states, 2 runs (84 to 94 atoms): 21 to 44 s each on 16 vCPUs (AMD EPYC, Intel Xeon).", "rev-vdW-DF2 force constants of an adsorbate by finite differences in the DFT code, 2 runs (94 atoms): 454 to 798 s each on 16 vCPUs (AMD EPYC, Intel Xeon)."]}